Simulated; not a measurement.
{"formula": "BaSi(PO4)2", "space_group": "C2/m", "property": "quasiparticle band gap", "method": {"name": "G₀W₀ from r²SCAN, without phonons or spin–orbit coupling, but for the values that name the coupling", "program": "dft", "known_error": "In our tests on 11 crystals to which it gave over 7 eV, G₀W₀ from r²SCAN missed the measured band gap by 0.45 eV on average and by up to 0.9, and was too wide in all five oxides and too narrow in three of four fluorides."}, "notes": ["For the gap with spin–orbit coupling, each band edge is moved as the coupling moves it in r²SCAN.", "Excitons absorb light below this gap: by some tens of meV in a covalent semiconductor, by up to several tenths of an eV in an oxide, and by 1 to 4 eV where molecular ions or separate groups, such as NO₂⁻ or VO₄³⁻, hold them.", "The DFT code gives the quasiparticle levels, and our own scripts extrapolate them in plane waves and k-points and interpolate them onto a denser mesh of k-points.", "Coordinates of k are in the reciprocal axes of the conventional cell."], "caution": "Some of these results are doubtful; see the notes after them.", "structure": {"cell": {"a": 7.902, "b": 4.974, "c": 7.658, "beta": 94.73}, "sites": [["Ba", "2a", 0, 0, 0], ["Si", "2c", 0, 0, 0.5], ["P", "4i", 0.3658, 0, 0.6909], ["O", "4i", 0.2171, 0, 0.5524], ["O", "4i", 0.3203, 0, 0.8793], ["O", "8j", 0.0233, 0.2478, 0.3348]], "relaxed_in": "r²SCAN", "starting_structure": "a calculated one from the Open Quantum Materials Database"}, "values": {"band_gap_eV": 8.82, "gap_type": "indirect, but nearly direct", "valence_top_at": "zone-boundary point k = (0, 0, 0.5)", "conduction_bottom_at": "Γ", "least_direct_gap_eV": 8.89, "least_direct_gap_at": "Γ", "numerical_error_eV": 0.11, "quasiparticle_weight_at_valence_top": 0.82, "quasiparticle_weight_at_conduction_bottom": 0.88, "gap_between_the_same_states_in_r²SCAN_eV": 6.22, "gap_between_the_same_states_with_bare_exchange_eV": 15.9, "band_gap_with_spin_orbit_eV": 8.82, "least_direct_gap_with_spin_orbit_eV": 8.89}, "ground_state": {"method": "r²SCAN", "program": "dft", "energy_above_hull_meV_per_atom": 0, "band_gap_eV": 6.22, "magnetic_order": "none"}, "notes_on_the_results": {"notes": ["Those differ slightly, which adds to the error of any difference between the runs, and can by itself fail a check.", "On 48 k-points, with the screening and the empty bands cut off at 100 eV, G₀W₀'s gap is an unconverged 8.11 eV. Extrapolating the mesh, from 32 and 48 points, changes that by 0.00 eV. Extrapolating the basis, by runs with harder PAW files and cutoffs of up to 260 eV on a coarser mesh, and by a remainder that is fitted to higher cutoffs in small cells, changes it by +0.71 eV. An edge lies between the mesh's points, where the correction is interpolated. The numerical error is about ±0.11 eV, mostly from the basis.", "Leaving out phonons usually makes so wide a gap wider than the real one, but G₀W₀ itself can fall short here, and the two errors then partly cancel: against measured gaps with the phonons' narrowing removed, G₀W₀ from r²SCAN was 0.3 eV too narrow in MgO and 0.9 in LiF.", "Spin–orbit coupling changes r²SCAN's gap by under 0.02 eV."]}, "run_times": {"this_property": ["G₀W₀@r²SCAN quasiparticle energies with their ground state, 2 runs (12 atoms, 377 bands, 100 eV screening cutoff): 7 s (3 k-points) and 25 s (32 k-points) on 4 vCPUs (AMD EPYC).", "G₀W₀@r²SCAN quasiparticle energies with their ground state (12 atoms, 48 k-points, 377 bands, 100 eV screening cutoff): 15 s on 16 vCPUs (AMD EPYC).", "G₀W₀@r²SCAN quasiparticle energies with their ground state, 3 runs (12 atoms, 3 k-points): from 36 s (402 bands, 105 eV screening cutoff) to 3.4 min (1,464 bands, 260 eV screening cutoff) on 4 vCPUs (AMD EPYC), summing to 5.1 min.", "r²SCAN single point with band energies (12 atoms, 64 k-points, bands at 19 k-points): 10 s on 4 vCPUs (AMD EPYC).", "r²SCAN+SOC single point with band energies (12 atoms, 64 k-points, with a search for the band edges over many further k-points): 14 s on 16 vCPUs (AMD EPYC).", "Together these used 31 vCPU-minutes."]}}